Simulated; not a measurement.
{"formula": "Zn3BeS4", "space_group": "P-43m", "property": "infrared spectrum", "method": {"name": "r²SCAN, from the harmonic vibrations at Γ and the Born charges", "program": "dft", "known_error": "In our tests of r²SCAN on 200 measured infrared and Raman lines of 41 crystals, half of the frequencies were within 1.6% and nine in ten within 7%, soft ones worst, but no intensity was compared with a measurement."}, "notes": ["By symmetry, the optical modes are A1 + E, seen in Raman spectra alone; 4T2, seen in both Raman and infrared spectra; and 2T1, seen in neither.", "Only a few kinds of bond are examined in naming a mode's motion, so it may also stretch others.", "The lines are at their harmonic, transverse frequencies. Stability away from Γ wasn't calculated. Intensities are areas, averaged over directions and for a mole of the formula as it's written. A relative one has the largest as 100, and is null where symmetry forbids the line. Only the main shares of the kinetic energy are given.", "The remaining notes are on the crystal's structure and ground state.", "The gap in r²SCAN is typically 20 to 30% too narrow, by our tests."], "structure": {"cell": {"a": 5.26}, "sites": [["Zn", "3c", 0, 0.5, 0.5], ["Be", "1a", 0, 0, 0], ["S", "4e", 0.2356, 0.2356, 0.2356]], "relaxed_in": "r²SCAN", "starting_structure": "a calculated one from the Alexandria database"}, "values": {"infrared_active_lines": 4, "strongest_line_cm-1": 490, "its_intensity_km_per_mol": 1601, "total_intensity_km_per_mol": 2910, "highest_polar_longitudinal_frequency_cm-1": 529, "lines": [{"frequency_cm-1": 97, "symmetry": "T1", "relative_intensity": null, "raman_active": false, "kinetic_energy": "Zn 83%, S 17%"}, {"frequency_cm-1": 131, "symmetry": "T2", "relative_intensity": 1, "raman_active": true, "kinetic_energy": "Zn 71%, S 23%"}, {"frequency_cm-1": 258, "symmetry": "T2", "relative_intensity": 57, "raman_active": true, "kinetic_energy": "Zn 53%, S 45%"}, {"frequency_cm-1": 300, "symmetry": "T2", "relative_intensity": 24, "raman_active": true, "kinetic_energy": "S 83%, Zn 17%"}, {"frequency_cm-1": 324, "symmetry": "T1", "relative_intensity": null, "raman_active": false, "kinetic_energy": "S 83%, Zn 17%"}, {"frequency_cm-1": 329, "symmetry": "A1", "relative_intensity": null, "raman_active": true, "kinetic_energy": "S 100%"}, {"frequency_cm-1": 343, "symmetry": "E", "relative_intensity": null, "raman_active": true, "kinetic_energy": "S 100%"}, {"frequency_cm-1": 490, "symmetry": "T2", "relative_intensity": 100, "raman_active": true, "kinetic_energy": "Be 89%", "motion": "stretches Be–S"}]}, "ground_state": {"method": "r²SCAN", "program": "dft", "energy_above_hull_meV_per_atom": 20, "magnetic_order": "none"}, "notes_on_the_results": {"notes": ["The Born charges, as means over directions and each element's atoms, are 1.96 for Zn, 1.80 for Be and −1.92 for S. A flat surface's strongest phonon polariton, at which the permittivity is −1, lies at 523 cm⁻¹."]}, "run_times": {"this_property": ["r²SCAN DFPT Γ-point phonons, permittivity and Born charges with their ground state (8 atoms, 54 k-points, further k-points of its own for the field's response): 73 s on 4 vCPUs (Intel Xeon)."]}}